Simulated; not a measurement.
{"formula": "Be4B", "space_group": "P4/nmm", "property": "the elastic constants, and the bulk, shear and Young's moduli", "method": {"name": "small strains, starting from the crystal as relaxed in optB86b-vdW", "program": "VASP 6.6.1", "run_in": "optB86b-vdW", "as_run": ["VASP strained the relaxed crystal, in optB86b-vdW."], "in_general": "The cell is strained slightly along each independent direction, its atoms are relaxed, and the elastic constants are read from the stresses, in the ground state's own method and magnetic order. The moduli are Hill's means for a dense polycrystal at 0 K. They say how a perfect crystal gives at first, and nothing of when it yields or breaks. Our DFT code, VASP or ABINIT gives the forces and stresses, and our own scripts fit the constants to them. Outside our DFT code they also relax the atoms, and they correct VASP's stress for its cutoff."}, "notes": ["VASP strained the relaxed crystal, in optB86b-vdW."], "values": {"bulk_modulus_in_GPa": 138, "shear_modulus_in_GPa": 149, "Young's_modulus_in_GPa": 329}, "structure": {"origin_choice": 2, "cell": {"a": 3.344, "c": 7.011}, "sites": [["Be", "2a", 0.75, 0.25, 0], ["Be", "2c", 0.25, 0.25, 0.4813], ["Be", "4f", 0.75, 0.25, 0.3045], ["B", "2c", 0.25, 0.25, 0.1687]], "relaxed_in": "optB86b-vdW", "starting_structure": "a measured one from the Crystallography Open Database"}, "notes_on_the_results": {"notes": ["Elastic constants in GPa (atoms relaxed under strains of about 2%, x along a and y in the plane of a and b): C₁₁ = 370, C₁₂ = −13.3, C₁₃ = 56.9, C₃₃ = 303, C₄₄ = 173, C₆₆ = 106.", "A polycrystal, by Hill's mean: bulk modulus 138 GPa, shear modulus 149 GPa, Young's modulus 329 GPa, Poisson's ratio 0.10."]}, "run_times": {"this_calculation": ["The learned potential PET-OMat, finite-difference Hessian to precondition DFT's relaxation, 4 runs (10 atoms): 12 to 14 s each on 4 vCPUs (AMD EPYC), summing to 52 s.", "VASP, optB86b-vdW relaxation in a fixed cell for the elastic constants, 4 runs (10 atoms, 2,312 k-points, 3 steps): 3.0 to 7.5 min each on 16 vCPUs, summing to 18 min.", "Together these used 4.8 vCPU-hours."]}}